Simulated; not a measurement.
{"formula": "ScGa(BO3)2", "space_group": "R-3", "property": "orbital make-up of the electronic states", "method": {"name": "r²SCAN, with Löwdin's projections of the states", "program": "our DFT code", "known_error": "In our tests on 61 crystals, our DFT code and VASP agreed within 0.05 eV on a centre and 1 point on a share nine times in ten, but another choice of orbitals often changes a share by 10 to 60% of itself, and typically moves a centre by 0.1 eV, or by 0.3 for an early metal's d and 0.7 for a metal's p."}, "notes": ["Our DFT code projects the states on free atoms' orbitals, made orthogonal by Löwdin's method, and our own script averages over energy, so counts and shares are approximate.", "A shell's centre is the mean energy of the middle 80% of its filled states, over all its element's atoms, and its marks are the means around their 10% and 90% points. Its count includes its share of the bonds, so a formally empty shell has one too.", "What a shell has below the lowest energy that is counted, as in the 2s bands of N, O and F, is left out, so its count can be short.", "Energies are from the valence-band top, and states are counted down to −12 eV, or −17 for Ga 4s. A shell may have gaps between its marks, so its centre is a mean and needn't be a level. Weight in a distant band can pull a mark far out, and the centre too.", "The shares of the highest filled and the lowest empty state are means over any states that are degenerate with them. Those within 0.3 eV can differ, since a flatter band nearby can outweigh that state.", "The rest of the states lies in shells that aren't named, such as most elements' outer s, or in no orbital, as between the atoms. Most metals' empty p shells aren't projected on, so their neighbours' counts and shares take in part of that weight.", "The d shell of Sc is wide enough to take in part of the neighbours' states, so its weight in the filled states can be too high.", "The remaining notes are on the crystal's structure and ground state.", "The gap in r²SCAN is typically 20 to 30% too narrow, by our tests."], "structure": {"cell": {"a": 4.659, "c": 14.808}, "sites": [["Sc", "3a", 0, 0, 0], ["Ga", "3b", 0, 0, 0.5], ["B", "6c", 0, 0, 0.2442], ["O", "18f", 0.0129, 0.3018, 0.2461]], "relaxed_in": "r²SCAN", "starting_structure": "a calculated one, made by putting other elements into a structure from the Materials Project or the Crystallography Open Database and relaxing it with the learned potential PET-OMat"}, "values": {"filled_shells": {"Sc 3d": {"electrons_per_atom": 1.1, "centre_eV": -2.97, "lower_mark_eV": -5.7, "upper_mark_eV": -0.8}, "Ga 4s": {"electrons_per_atom": 0.5, "centre_eV": -6.37, "lower_mark_eV": -7.3, "upper_mark_eV": -2.9}, "Ga 4p": {"electrons_per_atom": 0.8, "centre_eV": -4.35, "lower_mark_eV": -6.2, "upper_mark_eV": -1.8}, "B 2p": {"electrons_per_atom": 1.0, "centre_eV": -4.4, "lower_mark_eV": -5.9, "upper_mark_eV": -2.2}, "O 2p": {"electrons_per_atom": 4.9, "centre_eV": -2.72, "lower_mark_eV": -5.9, "upper_mark_eV": -0.5}}, "shares_within_0.3_eV_of_the_valence_band_top_percent": {"O 2p": 96, "Sc 3d": 1, "B 2p": 1, "the rest": 1}, "shares_within_0.3_eV_of_the_conduction_band_bottom_percent": {"Sc 3d": 88, "O 2p": 5, "Ga 4s": 3, "B 2p": 2, "Ga 4p": 1, "the rest": 2}, "shares_of_the_highest_filled_state_percent": {"O 2p": 97, "B 2p": 1, "the rest": 2}, "shares_of_the_lowest_empty_state_percent": {"Sc 3d": 82, "Ga 4s": 7, "O 2p": 5, "B 2p": 3, "the rest": 3}}, "ground_state": {"method": "r²SCAN", "program": "our DFT code", "energy_above_hull_meV_per_atom": 0, "magnetic_order": "none"}, "run_times": {"this_property": ["Our DFT code, r²SCAN single point with density of states (10 atoms, 7×7×7 k-mesh, 14×14×14 k-mesh for the density of states): 8 s on 16 vCPUs (AMD EPYC)."]}}